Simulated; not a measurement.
{"formula": "CaCuV2O7", "space_group": "P2/c", "property": "magnetic ordering temperature, exchange couplings and magnons", "method": {"name": "r²SCAN+U (U = 3 eV on Cu and 1 eV on V) fit to collinear orders' energies, with a classical Monte Carlo", "program": "The DFT code and UppASD 6.0.2", "known_error": "Our tests had too few crystals with such spins to give its error."}, "notes": ["These values belong to the calculated collinear order, which may well not be the real one, and another order would have others.", "The couplings are from the energies of collinear orders, with the relaxed crystal held. 24 runs were made, in cells of up to 132 atoms. The k-meshes have 6 to 12 points.", "The magnons are from linear spin-wave theory without anisotropy.", "Without a U, this fit gave KCuF₃ five times its measured temperature, so with spins on Cu its temperatures may be far too high.", "The Curie–Weiss temperature is much rougher than an ordering temperature, and can have the wrong sign where couplings compete.", "A coupling's neighbours are the number of such pairs that an atom of its first site has, on average.", "With the same couplings, quantum spins S would have mean-field and Curie–Weiss temperatures (S + 1)/S times as large as these classical ones.", "With a U the couplings and magnons may still be too strong. Classical spins order too low, which can hide that in the temperature.", "An element's sites are numbered as they come in the structure.", "The remaining notes are on the crystal's structure and ground state.", "In our tests on ten oxides and oxychlorides of divalent Cu, the gap in r²SCAN with a U missed measured ones by 0.4 eV on average, and was from 1.0 too narrow to 0.4 too wide.", "r²SCAN+U can choose the wrong magnetic order, or give one to a crystal that really has none."], "caution": "Some of these results are doubtful; see the notes after them.", "structure": {"cell": {"a": 10.068, "b": 8.857, "c": 10.19, "beta": 91.51}, "sites": [["Ca", "2e", 0, 0.0657, 0.25], ["Ca", "4g", 0.3211, 0.4451, 0.9325], ["Cu", "2e", 0, 0.4432, 0.25], ["Cu", "4g", 0.3071, 0.065, 0.91], ["V", "4g", 0.0216, 0.2948, 0.5411], ["V", "4g", 0.3346, 0.204, 0.2116], ["V", "4g", 0.3368, 0.2529, 0.6174], ["O", "2f", 0.5, 0.147, 0.25], ["O", "4g", 0.0045, 0.124, 0.599], ["O", "4g", 0.02, 0.2856, 0.1228], ["O", "4g", 0.079, 0.4184, 0.8774], ["O", "4g", 0.1907, 0.3543, 0.5599], ["O", "4g", 0.2311, 0.0747, 0.283], ["O", "4g", 0.3081, 0.3744, 0.2697], ["O", "4g", 0.308, 0.2164, 0.0449], ["O", "4g", 0.3286, 0.2273, 0.7841], ["O", "4g", 0.3514, 0.091, 0.5347], ["O", "4g", 0.4514, 0.3793, 0.5754]], "relaxed_in": "r²SCAN+U (U = 3 eV on Cu and 1 eV on V)", "starting_structure": "a measured one from the Crystallography Open Database"}, "values": {"neel_temperature_K": 1.7, "mean_field_temperature_K": 12, "curie_weiss_temperature_K": -5.0, "model_keeps_the_order": true, "magnon_bandwidth_meV": 6.5, "fastest_magnon_speed_km_per_s": 1.3, "slowest_magnon_speed_km_per_s": 0.11, "mean_spins_with_what_they_induce_μB": {"Cu1": 1.0, "Cu2": 1.0}, "chief_couplings": [{"pair": "Cu2–Cu2", "distance_Å": 4.41, "neighbours": 1, "spins": "opposed", "J_meV": -0.13}, {"pair": "Cu2–Cu2", "distance_Å": 5.14, "neighbours": 1, "spins": "parallel", "J_meV": -0.05}, {"pair": "Cu2–Cu2", "distance_Å": 5.22, "neighbours": 2, "spins": "opposed", "J_meV": -0.15}, {"pair": "Cu2–Cu2", "distance_Å": 7.85, "neighbours": 1, "spins": "parallel", "J_meV": -0.07}, {"pair": "Cu1–Cu1", "distance_Å": 5.19, "neighbours": 2, "spins": "opposed", "J_meV": -1.48}, {"pair": "Cu1–Cu2", "distance_Å": 5.56, "neighbours": 2, "spins": "parallel", "J_meV": 0.04}, {"pair": "Cu1–Cu2", "distance_Å": 5.68, "neighbours": 2, "spins": "parallel", "J_meV": 0.07}, {"pair": "Cu1–Cu2", "distance_Å": 5.78, "neighbours": 2, "spins": "opposed", "J_meV": -0.01}, {"pair": "Cu1–Cu2", "distance_Å": 7.24, "neighbours": 2, "spins": "opposed", "J_meV": -0.06}, {"pair": "Cu1–Cu2", "distance_Å": 8.06, "neighbours": 2, "spins": "opposed", "J_meV": 0.01}, {"pair": "Cu1–Cu2", "distance_Å": 8.42, "neighbours": 2, "spins": "parallel", "J_meV": 0.0}]}, "ground_state": {"method": "r²SCAN+U", "program": "dft", "energy_above_hull_meV_per_atom": 4, "magnetic_order": "antiferromagnetic", "kind_of_order_is_decided_in_this_method": false}, "notes_on_the_results": {"notes": ["They are fitted to E = −Σ J e·e over pairs of unit vectors, so a positive J favours parallel spins. There are 16 couplings, out to 8.8 Å, which take in those of longer bonds. Of the couplings, 5 are too small to tell from none, and taken as none. The fit misses the energies by 0.00 meV per spin, where those energies span 1.4 meV per spin.", "All of one atom's couplings add up to: Cu1 +3.27, Cu2 +0.46 meV. In such a sum each counts as positive where it favours this order. In the model, parallel spins lie 1.3 meV per spin above this order, with the structure held.", "In the model this order is stable against every small turn, so no spiral, canting or other order lies lower.", "In one direction its order has next to no stiffness, since its layers or chains are hardly coupled or since couplings cancel, and a lone layer or chain of such spins never quite orders. So the Monte Carlo's figure is only an estimate: the temperature at which the order spreads across the finite sample that was simulated, or across one of its layers. Whether and where the real crystal orders would depend on its anisotropy and on quantum fluctuations, which are left out.", "The remaining notes are on the crystal's structure and ground state.", "The magnetic order is undecided, since the lowest states are too close to rank with confidence."]}, "run_times": {"this_property": ["r²SCAN+U single point, 24 runs (spin-polarised): from 29 s (66 atoms, 12 k-points) to 2.9 min (132 atoms, 9 k-points) on 16 vCPUs, summing to 30 min.", "UppASD, classical Heisenberg Monte Carlo temperature scan with the model's ground state and spin waves (6 spins and 36 couplings per cell, supercells of some thousands of spins): 28 s on 16 vCPUs (AMD EPYC).", "Together these used 8.2 vCPU-hours."]}}